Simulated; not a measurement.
{"formula": "KSr2USe5", "space_group": "Immm", "property": "relaxed structure and formation energy", "method": {"name": "r²SCAN+rVV10", "program": "dft", "known_error": "On compounds of Pa to Cm in our tests, with or without rVV10, it missed over 50 measured formation enthalpies by 0.07 to 0.08 eV per atom and 147 volumes by 2.2% on average. Its competing phases and elements may have used any of our builds. Put on one zero, their energies agreed within 0.13 meV per atom in nine of ten, but about one magnetic run in fifty ended in another state."}, "notes": ["A learned potential took the relaxation's first steps, and DFT finished it. No distortion of lower symmetry was looked for, except any that an order of spins or orbitals brings, so the crystal may be unstable against one.", "The values with spin–orbit coupling rest on a further run, with no atom moved and the spins started along c. All the others leave it out. With Pa to Cm we haven't tested the coupling's effect on the formation energy against measurement, and it can differ much between functionals and between programs.", "The hull is built from a list of measured and predicted phases of these elements, in the same method. Most of those were relaxed by a learned potential and then loosely by DFT, which in a few left the potential's cell as it was.", "In our tests the cohesive energies of Th to Cm missed by up to 1 eV per atom.", "A label such as Se1 counts that element's sites, in the structure's order.", "The formation energy is relative to bcc K, fcc Sr (ferromagnetic in r²SCAN+rVV10, unlike the real metal; the moments lower that metal by about 8 meV per Sr atom), α-U and trigonal Se.", "Our list of phases has no other structure of this formula, so none was compared.", "A partly filled 5f shell has several states in r²SCAN, and a calculation can end in one that is up to 0.1 eV per atom above the lowest, with another gap and another ranking of the magnetic orders.", "The moments on uranium are the spins alone, without the orbital moment, which opposes the spin and is usually as large or larger. The real moments on uranium, and their order, may be quite different, or they may vanish.", "Uranium has no stable isotope, so this crystal is radioactive.", "Its gap is called direct or indirect in the zone of the magnetic cell, which is twice as large as the crystal's primitive cell and folds its bands. r²SCAN puts the filled 5f levels of uranium too high and the empty ones too low, so the real gap may be much wider than r²SCAN's.", "With spin–orbit coupling a gap in r²SCAN+rVV10 is usually too narrow, so it needn't be nearer the real one than the gap without.", "r²SCAN+rVV10 can choose the wrong magnetic order, or give one to a crystal that really has none."], "caution": "Some of these results are doubtful; see the notes after them.", "values": {"formation_energy_eV_per_atom": -1.759, "energy_above_hull_meV_per_atom": 115, "cohesive_energy_eV_per_atom": 4.46, "band_gap_eV": 0.82, "gap_is_direct": true, "least_direct_gap_eV": 0.82, "density_g_per_cm3": 4.72, "volume_Å3_per_atom": 33.09, "magnetic_order": "antiferromagnetic", "kind_of_order_is_decided_in_this_method": false, "net_moment_μB_per_formula_unit": 0.0, "formation_energy_with_spin_orbit_eV_per_atom": -1.77, "band_gap_with_spin_orbit_eV": 0.63, "dimensions_of_bonding": 3, "is_polar": false, "nearest_neighbours_Å": {"U–Se": 2.64, "Sr–Se": 3.03, "K–Se": 3.81}, "neighbours": {"K": "10 Se (2 at 3.81 and 8 at 3.86 Å)", "Sr": "7 Se (2 at 3.03, 1 at 3.08 and 4 at 3.39 Å)", "U": "6 Se (2 at 2.64 and 4 at 2.73 Å) [USe₆ octahedron, angles 85 to 95°]", "Se1": "2 U at 2.64 Å (180° apart), 2 Sr at 3.08 Å and 2 K at 3.81 Å", "Se2": "1 U at 2.73 Å, 3 Sr (1 at 3.03 and 2 at 3.39 Å) and 2 K at 3.86 Å"}, "lowest_mixture_of_other_formulas": [{"formula": "K3Sr2USe6", "space_group": "C2/m", "share_of_atoms": 0.333, "formation_energy_eV_per_atom": -1.823, "structure_is_from": "Alexandria"}, {"formula": "SrSe", "space_group": "Fm-3m", "share_of_atoms": 0.306, "formation_energy_eV_per_atom": -2.388, "structure_is_from": "the Materials Project"}, {"formula": "KU2Se6", "space_group": "Immm", "share_of_atoms": 0.25, "formation_energy_eV_per_atom": -1.362, "structure_is_from": "the Materials Project"}, {"formula": "SrU2Se5", "space_group": "P2_1/c", "share_of_atoms": 0.111, "formation_energy_eV_per_atom": -1.772, "structure_is_by_analogy": true}], "energy_above_that_mixture_meV_per_atom": 115}, "structure": {"cell": {"a": 5.288, "b": 7.61, "c": 14.804}, "sites": [["K", "2a", 0, 0, 0], ["Sr", "4j", 0.5, 0, 0.2917], ["U", "2c", 0.5, 0.5, 0], ["Se", "2d", 0.5, 0, 0.5], ["Se", "8l", 0, 0.2414, 0.3638]], "relaxed_in": "r²SCAN+rVV10", "before_relaxation": {"source": "a calculated one from the Alexandria database", "space_group": "Immm", "cell": {"a": 5.344, "b": 7.732, "c": 14.857}, "sites": [["K", "2a", 0, 0, 0], ["Sr", "4j", 0.5, 0, 0.2911], ["U", "2c", 0.5, 0.5, 0], ["Se", "2d", 0.5, 0, 0.5], ["Se", "8l", 0, 0.2389, 0.3636]]}}, "notes_on_the_results": {"notes": ["Through its 7 Se, Sr shares faces with 2 U, edges with 6 Sr, and corners with 1 Sr and 2 U. Through its 6 Se, U shares faces with 4 Sr, and corners with 4 Sr and 2 U (U–Se–U 180°). That count leaves out K.", "The magnetic order is undecided, since the states that were compared may fill their orbitals differently."]}, "run_times": {"relaxation_and_ground_state": ["The learned potential PET-OMat, first guess at the structure, which DFT may not use (9 atoms): 9 s on 4 vCPUs (AMD EPYC).", "r²SCAN+rVV10 single point, 2 runs (9 atoms): 29 s (160 k-points, light settings) and 46 s (45 k-points, spin-polarised) on 4 vCPUs (Intel Xeon).", "r²SCAN+rVV10 single point, 10 runs (spin-polarised): from 10 s (9 atoms, 160 k-points, light settings) to 39 s (18 atoms, 120 k-points, light settings) on 16 vCPUs (Intel Xeon), summing to 3.6 min.", "r²SCAN+rVV10 relaxation, 5 runs (spin-polarised): from 61 s (9 atoms, 320 k-points, 2 steps) to 18 min (18 atoms, 32 k-points, 5 steps) on 16 vCPUs (Intel Xeon), summing to 25 min.", "r²SCAN+rVV10 relaxation (18 atoms, 64 k-points, spin-polarised, 2 steps): 2.4 min on 32 vCPUs (Intel Xeon).", "r²SCAN+rVV10 single point (18 atoms, 64 k-points, spin-polarised): 3.1 min on 16 vCPUs (Intel Xeon).", "r²SCAN+rVV10 single point with band energies, 3 runs (18 atoms, spin-polarised): from 29 s (3×3×3 k-mesh, bands at 10 k-points) to 82 s (64 k-points, bands at 78 k-points) on 16 vCPUs (Intel Xeon), summing to 2.7 min.", "r²SCAN+rVV10+SOC single point with band energies, 2 runs (18 atoms, 3×3×3 k-mesh): 74 s (with a search for the band edges over many further k-points) and 2.7 min (bands at 10 k-points) on 16 vCPUs (Intel Xeon).", "Together these used 12 vCPU-hours."]}}